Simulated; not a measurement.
{"formula": "YMg2Au", "space_group": "Cmcm", "property": "orbital make-up of the electronic states", "method": {"name": "r²SCAN, with Löwdin's projections of the states", "program": "our DFT code", "known_error": "In our tests on 61 crystals, our DFT code and VASP agreed within 0.05 eV on a centre and 1 point on a share nine times in ten, but another choice of orbitals often changes a share by 10 to 60% of itself, and typically moves a centre by 0.1 eV, or by 0.3 for an early metal's d and 0.7 for a metal's p."}, "notes": ["Our DFT code projects the states on free atoms' orbitals, made orthogonal by Löwdin's method, and our own script averages over energy, so counts and shares are approximate.", "A shell's centre is the mean energy of the middle 80% of its filled states, over all its element's atoms, and its marks are the means around their 10% and 90% points. Its count includes its share of the bonds, so a formally empty shell has one too.", "Energies are from the Fermi level, and states are counted down to −12 eV, or −17 for Y 4d. A shell may have gaps between its marks, so its centre is a mean and needn't be a level. Weight in a distant band can pull a mark far out, and the centre too.", "Densities of states are of both spins, and are converged to about 5%, except beside narrow peaks and in dips. Those at the Fermi level are averaged over about 0.1 eV, so beside a steep edge they take in its tail.", "The d shell of Y is wide enough to take in part of the neighbours' states, so its weight in the filled states and at the Fermi level can be too high.", "These states are calculated without spin–orbit coupling, which would split Au 5d."], "caution": "Some of these results are doubtful; see the notes after them.", "structure": {"cell": {"a": 4.348, "b": 10.352, "c": 8.09}, "sites": [["Y", "4c", 0, 0.058, 0.25], ["Mg", "8f", 0, 0.3523, 0.0549], ["Au", "4c", 0, 0.7671, 0.25]], "relaxed_in": "r²SCAN", "starting_structure": "a calculated one from the Alexandria database"}, "values": {"filled_shells": {"Y 4d": {"electrons_per_atom": 2.4, "centre_eV": -1.78, "lower_mark_eV": -5.3, "upper_mark_eV": -0.2}, "Au 5d": {"electrons_per_atom": 9.7, "centre_eV": -5.31, "lower_mark_eV": -5.6, "upper_mark_eV": -4.9}}, "states_at_the_fermi_level_per_eV_per_atom": 0.58, "mean_states_per_eV_per_atom_in_ranges_from_the_fermi_level": {"−1.5 to 0 eV": 0.5, "−0.3 to 0 eV": 0.55, "0 to 0.3 eV": 0.64, "0 to 1.5 eV": 0.66}, "shares_at_the_fermi_level_percent": {"Y 4d": 53, "Au 5d": 2, "the rest": 45}, "states_at_the_fermi_level_per_eV_per_atom_of_its_element": {"Y 4d": 1.22, "Au 5d": 0.046}}, "ground_state": {"method": "r²SCAN", "program": "our DFT code", "energy_above_hull_meV_per_atom": 13, "magnetic_order": "none"}, "notes_on_the_results": {"notes": ["Within 1.5 eV of the Fermi level the density of states, per eV and atom and averaged over about 0.1 eV, is highest (1.06) at +1.15 eV. Within 1.5 eV of the Fermi level it is lowest (0.36) at +0.70 eV.", "The rest of the states lies in shells that aren't named, such as most elements' outer s, or in no orbital, as between the atoms. At the Fermi level it is so large that the named shells are a poor description. Most metals' empty p shells aren't projected on, so their neighbours' counts and shares take in part of that weight."]}, "run_times": {"this_property": ["Our DFT code, r²SCAN single point with density of states (8 atoms, 405 k-points, 2,048-point k-mesh for the density of states): 22 s on 16 vCPUs (AMD EPYC)."]}}